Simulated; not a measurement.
{"title": "Selective deposition: binding and first reactions of RuCpEt(CO)₂ [dicarbonyl(cyclopentadienyl)(ethyl)ruthenium] on Cu₂O(100) with 5.6 bridging OH per nm² (a model of copper's native oxide)", "notation": "A star marks what is bound to the surface. Cp is cyclopentadienyl, Et is ethyl and CO is carbonyl.", "series": [{"series": "Selective deposition: RuCpEt(CO)₂ [dicarbonyl(cyclopentadienyl)(ethyl)ruthenium] on each surface", "what_changes": "the surface"}, {"series": "Selective deposition: each precursor on Cu₂O(100) with 5.6 bridging OH per nm² (a model of copper's native oxide)", "what_changes": "the precursor"}], "method": {"slab": "The slab was cut from the bulk crystal, with 4 planes of Cu, and an H on each outer O of both sides, so that every Cu is Cu(I) with two bonds. The whole slab was relaxed, and its lower half then held. Three anneals of 1.5 ps from 550 K in r²SCAN+rVV10 found no lower form. For this record DFT relaxed all but the 56 held atoms of the slab's 120 (Cu₆₄H₁₆O₄₀), in a periodic cell of 11.96 by 11.96 Å at 90° (1.43 nm²) that is 30 Å high.", "dft": "Plane-wave PAW DFT, with a cutoff of 540 eV (around which the plane waves fade out), the Γ point alone, Gaussian smearing of 0.01 eV and a dipole correction. Each gas is one molecule in a box, at the same cutoff. Structures were converged on r²SCAN+rVV10's own forces, to 0.03 eV/Å unless a doubt says otherwise, by our optimiser, in which a learned potential only chooses the next point. Each energy is then a single point with a search for lower electronic states, magnetic ones included. The values in HSE06-D3(BJ), optB88-vdW and rev-vdW-DF2 are such single points on r²SCAN+rVV10's structures, and not those methods' own minima or saddles. ωB97M-V was run only where r²SCAN+rVV10 gives the slab a gap of over 1.2 eV in all the states concerned.", "search_for_poses": "Poses of the whole molecule were proposed by the learned potential PET-MAD-S 1.6.0 and another learned potential, from 240 starts and by brief heating. DFT relaxed 7 of the lowest. The bound state is the lowest that stayed whole, of those and of the reactions' own starts, and a lower one may exist.", "search_for_reactions": "The sorts of reaction were chosen by rule, from the molecule's groups and the face's sites. Each was searched with the potential PET-MAD (PET-MAD-S 1.6, learned from r²SCAN without spin), with D3(BJ) added, from many docked starts at a few sites of each kind and from the lowest poses, by climbing from half-made bonds and by driving them. A second search with a learned potential proposed further paths. DFT followed the likeliest paths of the likeliest sorts, going by their tops and by how firmly their products are held. A product is its own path's, and a lower one may lie at another site. A saddle has a negative curvature in DFT, and was followed down on both sides. No barrier was searched for between the gas, the bound state and a path's own start. A lower path, or another reaction altogether, may exist.", "warnings": "The optimiser's points go through the program's interface for dynamics, which can warn of a trajectory's energy whenever the search jumps to an unrelated structure. A real change of electronic state at a given structure shows against its single point, and is then listed as a doubt.", "states": "All of these are r²SCAN+rVV10's, unless a key names another method. An atom's number is its place in the cell, and a bonded neighbour is any atom within about 1.3 times the sum of the covalent radii, which at a saddle can be a mere contact. Energies count from the surface before the step, with any arriving gas far away. An imaginary wavenumber is from DFT's curvature along a direction that the optimiser's model gave, so its size is a lower limit. A slab's gap and edges are those of the whole thin slab at its k-points, surface states and underside included, so they aren't the material's own. Where a molecule has no bound empty level, its LUMO is a state of its box. The dipole is the whole cell's, and is positive where its positive end is on top. Lists of vibrations hold the other atoms still, and so can give a smaller imaginary one. Positions are those of the molecule and the atoms that hold it, with the vacuum along +z."}, "known_errors": ["This method's transition states missed our check against measurements: r²SCAN+rVV10 put 18 of 19, mostly of small molecules on silicon and metals, lower against the gas than experiments do, and was off by 0.38 eV on average (76% of their mean size, or 3.7 decades in a rate at 250 °C), and rev-vdW-DF2 by 0.30 eV (59%). A second check judged r²SCAN+rVV10's mean errors by pass marks that we fixed beforehand. Its measurements are mostly of small molecules, and its desorptions mostly of weakly bound ones, near 200 K. The 55 free-energy barriers to desorption from metals were 22% off, mostly too high, which passes, but is no better than guessing one value for all (rev-vdW-DF2 was 30% off, mostly too low, and misses). Without Au and Ag r²SCAN+rVV10's error is 32%, which would miss. The 31 on bare oxides and graphite were 18% off, which passes (rev-vdW-DF2 was 29% off, and misses). The 20 prefactors of desorption were 1.5 decades off, mostly too high, which only just passes, but is no better than guessing one value for all. The 16 free-energy barriers to a first reaction on metals were 26% off, mostly too low, which misses (rev-vdW-DF2 was 26% off, mostly too low, and misses). The 14 free-energy barriers to a layer's decomposition on metals were 51% off, mostly too high, which misses, and is no better than guessing one value for all (rev-vdW-DF2 was 50% off, and misses). The worst was four times too high, in a perfect layer that left its fragments no free site, and 3 more layers gave no value. The 10 chances that a precursor reacts at a collision were 4.2 decades off, too high in 8, which misses, and is no better than guessing one value for all (rev-vdW-DF2 was 4.0 decades off, too high in 8, and misses). About half of those references are our estimates from the dose that saturates a face, whereas the calculation is for its best site. The 12 chances that H₂ or CH₄ reacts at a collision with a metal were 1.6 decades off, too high in 12, which passes (rev-vdW-DF2 was 1.0 decades off, too high in 10, and passes). The 43 full layers' densities were 27% off, which misses. On metals the outcome was right for 42 of 43 molecules that react on heating, and 18 of 27 that leave whole, which misses. Another 5 of its slowest cases hadn't ended. No rate was checked for a precursor of Mo, Ru or Hf, on a native oxide, or for any precursor on a layer.", "In r²SCAN+rVV10, 39 bound states moved by 0.02 eV on average (1% of the binding), and by 0.2 eV at most. The tops of 34 fastest reactions moved by 0.11 eV (11% of the barrier): four were lower by 0.1 to 0.5 eV, and three were higher, the worst by 0.8 and 1.2 eV. Once a slower reaction's top fell by 0.5 eV, which made it the fastest. Both searches share their potentials and their rules for sites, so they can miss the same path.", "Outside the rates, energies are electronic ones, extrapolated to no smearing, with no zero-point, thermal or entropy terms and no spin–orbit coupling. They hold for this slab and coverage, and the slab's size wasn't varied for this case.", "The face is one ideal slab, without steps, defects or impurities other than any that its description names, and it carries one such molecule in each cell.", "These are calculated steps on ideal slabs, and no forecast of whether or where a film grows, even where the methods agree. A rule that we built on such steps called 22 of 50 published cases of selective deposition rightly (44%), where always saying “no selectivity” gets 25."], "doubts": ["A real native oxide is disordered, can have Cu(II) at its top, and has the metal beneath it. This slab has none of those, and no Cu that lacks a bond.", "Some of these results are doubtful; see the notes after them."], "binding": {"value": {"quantity": "adsorption energy, which is negative where it binds. With its sign turned it's the barrier to desorption, if none lies in the way of adsorption", "eV": {"r²SCAN+rVV10": -0.84, "HSE06-D3(BJ)": -0.93, "optB88-vdW": -0.86, "rev-vdW-DF2": -0.65}, "agreement": "The slab's 4 methods with dispersion agree on the sign, and span 0.28 eV, or 33% of r²SCAN+rVV10's value."}, "relaxed_poses_above_the_lowest_in_r²SCAN+rVV10_eV": "0.00, 0.01, 0.04, 0.04, 0.04, 0.06, 0.08. These are the relaxations' own energies, before any search for a lower magnetic state.", "held_by": "2 hydrogen bonds between its O and the face's H", "shortest_distances_Å": {"its O to the face's H": 2.02}, "states": {"the surface alone": {"bonded_neighbours_Å": {"H113": "O97 0.97", "H117": "O101 0.97"}, "bader_charges_e": {"H113": 0.57, "H117": 0.57}, "gap_eV": {"r²SCAN+rVV10": 1.15, "HSE06-D3(BJ)": 2.39}, "band_edges_from_the_vacuum_eV": {"r²SCAN+rVV10": {"highest_filled": -4.16, "lowest_empty": -3.0}, "HSE06-D3(BJ)": {"highest_filled": -4.9, "lowest_empty": -2.51}}, "dipole_e_Å": 0.01}, "the free molecule": {"bonded_neighbours_Å": {"Ru121": "8 C at 1.85 to 2.30", "O142": "C141 1.15"}, "bader_charges_e": {"Ru121": 0.85, "O142": -1.2}, "homo_lumo_gap_eV": {"r²SCAN+rVV10": 4.11, "HSE06-D3(BJ)": 5.02}}, "the bound molecule": {"bonded_neighbours_Å": {"H113": "O97 0.97", "H117": "O101 0.97", "Ru121": "8 C at 1.84 to 2.30", "O142": "C141 1.16"}, "bader_charges_e": {"H113": 0.56, "H117": 0.6, "Ru121": 0.84, "O142": -1.23, "sum over the atoms from the gas": 0.0}, "gap_eV": {"r²SCAN+rVV10": 1.15, "HSE06-D3(BJ)": 2.39}, "dipole_e_Å": 0.36}}, "vibrations": {"method": "r²SCAN+rVV10, harmonic, with imaginary wavenumbers written as negative", "moving_atoms": "C9H11O2Ru", "zero_point_energy_less_the_reactants_eV": 0.03, "wavenumbers_per_cm": [3636, 3243, 3235, 3228, 3221, 3200, 3096, 3071, 3058, 3026, 2989, 2032, 1965, 1489, 1484, 1476, 1456, 1444, 1395, 1375, 1373, 1282, 1263, 1202, 1130, 1080, 1073, 1040, 1027, 1019, 977, 956, 930, 924, 855, 847, 845, 844, 832, 819, 715, 631, 617, 616, 608, 596, 556, 531, 523, 494, 475, 358, 329, 308, 263, 259, 168, 122, 116, 104, 99, 91, 71, 50, 45, 39, 35, 28, 17]}, "positions_Å": "O97 3.16 17.93 14.88; O101 -3.20 17.94 15.04; H113 2.48 17.88 15.57; H117 -2.46 17.93 15.66; Ru121 1.73 17.27 18.10; C122 3.74 16.45 18.84; C123 3.67 16.22 17.43; C124 2.58 15.34 17.18; C125 1.98 15.03 18.44; C126 2.70 15.70 19.46; H127 4.47 17.06 19.35; H128 4.32 16.64 16.68; H129 2.25 14.99 16.22; H130 1.13 14.37 18.58; H131 2.48 15.67 20.51; C132 1.85 18.73 20.83; C133 0.85 18.07 19.91; H134 1.36 19.08 21.75; H135 2.32 19.61 20.37; H136 2.66 18.06 21.13; H137 0.06 18.77 19.65; H138 0.37 17.21 20.39; C139 2.01 19.04 17.62; O140 2.15 20.14 17.32; C141 0.04 17.32 17.38; O142 -1.04 17.33 16.96"}, "reactions": [{"sort": "exchange of its C₅H₅ with the face's O–H", "equation": "O–H* + RuCpEt(CO)₂ → O–RuEt(CO)₂* + CpH", "reacting_bonds": {"where_the_path's_search_began": "at an OH bonded to two Cu, with that group's own hydrogen", "bonds_to_form": ["H118–C122", "Ru121–O102"], "bonds_to_break": ["O102–H118"], "bonds_free_to_break_or_stay": ["Ru121–C122", "Ru121–C123", "Ru121–C124", "Ru121–C125", "Ru121–C126"]}, "outcome": "One saddle was found on the path. The product has a lower form, which a learned potential found and DFT relaxed, and the way to it wasn't calculated.", "doubts": ["Some of these results are doubtful; see the notes after them."], "values": [{"quantity": "barrier, from the bound molecule to the highest saddle", "eV": {"r²SCAN+rVV10": 1.31, "HSE06-D3(BJ)": 1.72, "optB88-vdW": 1.41, "rev-vdW-DF2": 1.45}, "agreement": "The slab's 4 methods with dispersion span 0.41 eV, or 31% of r²SCAN+rVV10's value."}, {"quantity": "energy of the highest saddle, from the reactants apart", "eV": {"r²SCAN+rVV10": 0.47, "HSE06-D3(BJ)": 0.79, "optB88-vdW": 0.55, "rev-vdW-DF2": 0.8}, "agreement": "The slab's 4 methods with dispersion agree on the sign, and span 0.33 eV, or 70% of r²SCAN+rVV10's value."}, {"quantity": "reaction energy with all the products on the surface, from the reactants apart", "eV": {"r²SCAN+rVV10": 0.28, "HSE06-D3(BJ)": 0.62, "optB88-vdW": 0.31, "rev-vdW-DF2": 0.61}, "agreement": "The slab's 4 methods with dispersion agree on the sign, and span 0.34 eV, or 121% of r²SCAN+rVV10's value."}, {"quantity": "reaction energy with the by-product in the gas, from the reactants apart", "eV": {"r²SCAN+rVV10": 0.81, "HSE06-D3(BJ)": 0.82, "optB88-vdW": 0.66, "rev-vdW-DF2": 0.89}, "agreement": "The slab's 4 methods with dispersion agree on the sign, and span 0.23 eV, or 28% of r²SCAN+rVV10's value."}, {"quantity": "the same, with the product in its settled form", "eV": {"r²SCAN+rVV10": 0.37, "HSE06-D3(BJ)": 0.63, "optB88-vdW": 0.31, "rev-vdW-DF2": 0.54}, "agreement": "The slab's 4 methods with dispersion agree on the sign, and span 0.32 eV, or 86% of r²SCAN+rVV10's value."}, {"quantity": "desorption energy of the by-product, which includes the surface's relaxation afterwards, with no barrier searched for", "eV": {"r²SCAN+rVV10": 0.53, "HSE06-D3(BJ)": 0.2, "optB88-vdW": 0.35, "rev-vdW-DF2": 0.28}, "agreement": "The slab's 4 methods with dispersion agree on the sign, and span 0.33 eV, or 62% of r²SCAN+rVV10's value."}], "notes": ["Where two minima follow each other on the path, the saddle between them wasn't located. They can differ in conformation or in bonding.", "HSE06-D3(BJ)'s values are less sure, since the program warned of the saddle, the path's end and the settled product (dispersion reference change)."], "states": [{"state": "the path's start", "is": "a minimum", "energy_eV": -0.79, "lengths_Å": {"H118–C122": 2.55, "Ru121–O102": 3.62, "O102–H118": 0.97, "Ru121–C122": 2.3, "Ru121–C123": 2.29, "Ru121–C124": 2.28, "Ru121–C125": 2.27, "Ru121–C126": 2.29}, "bonded_neighbours_Å": {"O102": "H118 0.97, Cu94 1.83, Cu86 1.84", "H118": "O102 0.97", "Ru121": "8 C at 1.85 to 2.30", "C122": "H127 1.08, C126 1.42, C123 1.43, Ru121 2.30", "C123": "H128 1.08, C124 1.41, C122 1.43, Ru121 2.29", "C124": "H129 1.08, C123 1.41, C125 1.44, Ru121 2.28", "C125": "H130 1.08, C126 1.42, C124 1.44, Ru121 2.27", "C126": "H131 1.08, C122 1.42, C125 1.42, Ru121 2.29"}, "bader_charges_e": {"O102": -1.18, "H118": 0.57, "Ru121": 0.84, "C122": -0.15, "C123": -0.1, "C124": -0.1, "C125": -0.13, "C126": -0.1, "sum over the atoms from the gas": -0.01}, "gap_eV": {"r²SCAN+rVV10": 1.15, "HSE06-D3(BJ)": 2.39}, "dipole_e_Å": 0.1}, {"state": "intermediate 1", "is": "a minimum", "energy_eV": 0.03, "lengths_Å": {"H118–C122": 1.95, "Ru121–O102": 2.25, "O102–H118": 0.99, "Ru121–C122": 3.23, "Ru121–C123": 2.88, "Ru121–C124": 2.36, "Ru121–C125": 2.37, "Ru121–C126": 2.94}}, {"state": "the saddle", "is": "a saddle", "energy_eV": 0.47, "lengths_Å": {"H118–C122": 1.28, "Ru121–O102": 2.13, "O102–H118": 1.35, "Ru121–C122": 3.06, "Ru121–C123": 2.78, "Ru121–C124": 2.42, "Ru121–C125": 2.49}, "angles_deg": {"O102–H118–C122": 154, "Ru121–C122–H118": 57, "H118–O102–Ru121": 93, "C122–Ru121–O102": 56, "C123–Ru121–O102": 74, "C124–Ru121–O102": 103, "C125–Ru121–O102": 100, "C126–Ru121–O102": 72}, "imaginary_wavenumber_per_cm": 868, "bonded_neighbours_Å": {"O102": "Cu94 1.84, Cu86 1.86, Ru121 2.13", "H118": "C122 1.28", "Ru121": "C139 1.80, C141 1.84, C133 2.10, C124 2.42, C125 2.49, O102 2.13", "C122": "H127 1.09, H118 1.28, C126 1.45, C123 1.46", "C123": "H128 1.08, C124 1.38, C122 1.46", "C124": "H129 1.08, C123 1.38, C125 1.45, Ru121 2.42", "C125": "H130 1.08, C126 1.38, C124 1.45, Ru121 2.49", "C126": "H131 1.08, C125 1.38, C122 1.45"}, "bader_charges_e": {"O102": -1.11, "H118": 0.35, "Ru121": 1.0, "C122": -0.18, "C123": -0.07, "C124": -0.12, "C125": -0.14, "C126": -0.06}, "gap_eV": {"r²SCAN+rVV10": 1.14, "HSE06-D3(BJ)": 2.37}, "dipole_e_Å": 0.08}, {"state": "the path's end", "is": "a minimum", "energy_eV": 0.28, "lengths_Å": {"Ru121–O102": 2.06, "O102–H118": 2.11, "Ru121–C122": 3.12, "Ru121–C123": 2.51, "Ru121–C124": 2.4, "Ru121–C125": 2.85, "Ru121–C126": 3.22}, "bonded_neighbours_Å": {"O102": "Cu94 1.82, Cu86 1.83, Ru121 2.06", "H118": "C122 1.10", "Ru121": "C139 1.79, C141 1.87, C133 2.10, C124 2.40, C123 2.51, O102 2.06", "C122": "H127 1.10, H118 1.10, C126 1.49, C123 1.50", "C123": "H128 1.08, C124 1.38, C122 1.50, Ru121 2.51", "C124": "H129 1.08, C123 1.38, C125 1.47, Ru121 2.40", "C125": "H130 1.08, C126 1.35, C124 1.47", "C126": "H131 1.08, C125 1.35, C122 1.49"}, "bader_charges_e": {"H118": 0.08, "Ru121": 1.04, "C122": -0.01, "C123": -0.1, "C124": -0.1, "C125": -0.08, "C126": -0.04}, "gap_eV": {"r²SCAN+rVV10": 1.06, "HSE06-D3(BJ)": 2.14}, "dipole_e_Å": 0.25}, {"state": "the surface after the step", "is": "a minimum", "lengths_Å": {"Ru121–O102": 1.94}, "bonded_neighbours_Å": {"O102": "Cu86 1.80, Cu94 1.82, Ru121 1.94", "Ru121": "C139 1.82, C141 1.83, C133 2.09, O102 1.94"}, "bader_charges_e": {"Ru121": 0.95}, "gap_eV": {"r²SCAN+rVV10": 1.15, "HSE06-D3(BJ)": 2.38}, "band_edges_from_the_vacuum_eV": {"r²SCAN+rVV10": {"highest_filled": -4.45, "lowest_empty": -3.3}, "HSE06-D3(BJ)": {"highest_filled": -5.09, "lowest_empty": -2.71}}, "dipole_e_Å": -0.23}, {"state": "the leaving gas", "is": "a molecule of C₅H₆", "bonded_neighbours_Å": {"H118": "C122 1.10", "C122": "H127 1.10, H118 1.10, C123 1.50, C126 1.50", "C123": "H128 1.08, C124 1.35, C122 1.50", "C124": "H129 1.08, C123 1.35, C125 1.46", "C125": "H130 1.08, C126 1.35, C124 1.46", "C126": "H131 1.08, C125 1.35, C122 1.50"}, "bader_charges_e": {"H118": 0.03, "C122": 0.02, "C123": -0.05, "C124": -0.04, "C125": -0.04, "C126": -0.05}, "homo_lumo_gap_eV": {"r²SCAN+rVV10": 4.15, "HSE06-D3(BJ)": 5.0}}, {"state": "the settled product", "bonded_neighbours_Å": {"O102": "Cu94 1.80, Cu86 1.81, Ru121 2.01", "Ru121": "C139 1.81, C141 1.85, C133 2.10, O102 2.01, Cu91 2.89, Cu81 2.91"}, "bader_charges_e": {"O102": -1.08, "Ru121": 0.85}, "gap_eV": {"r²SCAN+rVV10": 1.15, "HSE06-D3(BJ)": 2.38}, "dipole_e_Å": -0.25}], "vibrations_at_its_top": {"method": "r²SCAN+rVV10, harmonic, with imaginary wavenumbers written as negative", "moving_atoms": "C9H12O3Ru", "zero_point_energy_less_the_reactants_eV": -0.12, "wavenumbers_per_cm": [3592, 3226, 3221, 3206, 3194, 3084, 3075, 3044, 3022, 2949, 2945, 2055, 1962, 1503, 1499, 1473, 1462, 1450, 1422, 1406, 1397, 1337, 1286, 1235, 1180, 1171, 1126, 1091, 1076, 1026, 1023, 1008, 986, 952, 939, 931, 915, 878, 847, 843, 816, 789, 736, 722, 655, 653, 605, 598, 579, 575, 551, 527, 506, 499, 460, 438, 288, 273, 256, 210, 183, 168, 154, 135, 127, 101, 94, 91, 86, 78, 62, 56, 44, 21, -871]}, "positions_Å": {"the saddle": "Cu86 0.42 10.26 14.04; Cu94 0.39 7.61 14.12; O102 0.81 8.95 15.31; H118 2.08 9.01 15.76; Ru121 0.00 8.84 17.28; C122 2.99 9.04 16.66; C123 2.60 7.89 17.48; C124 1.96 8.32 18.62; C125 1.92 9.77 18.58; C126 2.57 10.19 17.43; H127 3.92 9.04 16.09; H128 2.76 6.86 17.19; H129 1.62 7.71 19.44; H130 1.53 10.41 19.36; H131 2.68 11.21 17.10; C132 -0.73 11.64 16.89; C133 -1.38 10.29 16.63; H134 -1.33 12.49 16.51; H135 0.24 11.73 16.39; H136 -0.57 11.82 17.95; H137 -1.52 10.11 15.55; H138 -2.35 10.20 17.12; C139 -1.04 7.41 16.93; O140 -1.64 6.42 16.87; C141 -0.79 8.93 18.94; O142 -1.33 8.99 19.95", "the surface after the step": "Cu86 0.14 10.46 13.78; Cu94 0.13 7.54 13.68; O102 0.42 8.98 14.76; Ru121 0.37 7.82 16.32; C132 -0.55 10.45 17.40; C133 -1.09 9.06 17.13; H134 -1.37 11.12 17.72; H135 -0.08 10.89 16.52; H136 0.19 10.45 18.21; H137 -1.84 9.08 16.32; H138 -1.54 8.62 18.02; C139 -0.44 6.32 16.94; O140 -1.06 5.40 17.28; C141 1.33 7.74 17.87; O142 1.97 7.70 18.83"}, "notes_on_the_results": {"doubts": ["Intermediate 1 lies 0.82 eV above the path's start. No path up to it was converged, so a higher saddle may lie there."]}}, {"sort": "scission of its Ru–Et bond", "equation": "RuCpEt(CO)₂ → Ru(C₅H₅)(CO)₂* + Et*", "reacting_bonds": {"where_the_path's_search_began": "with the molecule's Ru brought to an OH bonded to two Cu, and its C to a Cu atom bonded to two O, across the bond between those", "bonds_to_form": ["Ru121–O97", "C133–Cu89"], "bonds_to_break": ["Ru121–C133"], "bonds_free_to_break_or_stay": ["O97–Cu89"]}, "outcome": "Two saddles were found on the path.", "doubts": ["Some of these results are doubtful; see the notes after them."], "values": [{"quantity": "barrier, from the bound molecule to the highest saddle", "eV": {"HSE06-D3(BJ)": 1.87, "optB88-vdW": 1.31, "rev-vdW-DF2": 1.34}}, {"quantity": "energy of the highest saddle, from the reactants apart", "eV": {"HSE06-D3(BJ)": 0.94, "optB88-vdW": 0.45, "rev-vdW-DF2": 0.68}}, {"quantity": "reaction energy with all the products on the surface, from the reactants apart", "eV": {"r²SCAN+rVV10": 0.29, "HSE06-D3(BJ)": 0.82, "optB88-vdW": 0.41, "rev-vdW-DF2": 0.63}, "agreement": "The slab's 4 methods with dispersion agree on the sign, and span 0.53 eV, or 183% of r²SCAN+rVV10's value."}], "notes": ["Where two minima follow each other on the path, the saddle between them wasn't located. They can differ in conformation or in bonding."], "states": [{"state": "saddle 2", "is": "a saddle", "lengths_Å": {"Ru121–O97": 2.73, "C133–Cu89": 1.92, "Ru121–C133": 3.68, "O97–Cu89": 1.84}, "angles_deg": {"C133–Ru121–O97": 70, "Cu89–O97–Ru121": 67, "Ru121–C133–Cu89": 43, "O97–Cu89–C133": 171}, "imaginary_wavenumber_per_cm": 47, "bonded_neighbours_Å": {"Cu89": "O97 1.84, C133 1.92, Ru121 2.62", "O97": "H113 1.02, Cu89 1.84, Cu81 1.86", "Ru121": "C139 1.87, C141 1.90, C124 2.17, C125 2.21, C123 2.24, C126 2.29, C122 2.29, Cu89 2.62", "C133": "H137 1.09, H138 1.10, C132 1.53, Cu89 1.92"}, "bader_charges_e": {"Cu89": 0.55, "O97": -1.24, "Ru121": 0.81, "C133": -0.22, "sum over the atoms from the gas": -0.18}, "gap_eV": {"HSE06-D3(BJ)": 1.2}, "other_bonds_since_the_reactants": "Cu81–C141 formed, and O76–Cu89 parted"}, {"state": "the path's end", "is": "a minimum", "energy_eV": 0.29, "lengths_Å": {"Ru121–O97": 2.33, "C133–Cu89": 1.93, "Ru121–C133": 3.99, "O97–Cu89": 1.92}, "bonded_neighbours_Å": {"Cu89": "O97 1.92, C133 1.93, C139 2.06, Cu88 2.79", "O97": "H113 1.02, Cu81 1.88, Cu89 1.92, Ru121 2.33", "Ru121": "C141 1.87, C139 1.93, C124 2.17, C125 2.20, C123 2.26, C126 2.29, C122 2.30, O97 2.33", "C133": "H137 1.09, H138 1.10, C132 1.53, Cu89 1.93"}, "bader_charges_e": {"Cu89": 0.56, "O97": -1.23, "Ru121": 0.88, "C133": -0.22, "sum over the atoms from the gas": -0.09}, "gap_eV": {"r²SCAN+rVV10": 0.76, "HSE06-D3(BJ)": 1.78}, "dipole_e_Å": 0.35, "other_bonds_since_the_reactants": "Cu81–C141 and Cu89–C139 formed, and O76–Cu89 parted"}], "notes_on_the_results": {"doubts": ["Its path passes through a reacted state 0.5 eV below its product in r²SCAN+rVV10, in which the new bonds aren't yet those of the equation. The reaction may stop there, and that earlier step has no rate of its own here.", "Ru121–C133 parted between intermediate 1 and intermediate 2, where no saddle was located, so the saddles given are those of other parts of the step."]}}, {"sort": "scission of one of its C–H bonds", "equation": "RuCpEt(CO)₂ → C₉H₉O₂Ru* + H*, by C–H scission", "reacting_bonds": {"where_the_path's_search_began": "at a C bonded to two C, one H and one Ru, with the molecule's H brought to an OH bonded to two Cu, and its C to a Cu atom bonded to two O, across the bond between those", "bonds_to_form": ["H129–O99", "C124–Cu83"], "bonds_to_break": ["C124–H129"], "bonds_free_to_break_or_stay": ["O99–Cu83"]}, "outcome": "One saddle was found on the path. The product has a lower form, which a learned potential found and DFT relaxed, and the way to it wasn't calculated. The reaction energy is that form's.", "values": [{"quantity": "barrier, from the bound molecule to the highest saddle", "eV": {"r²SCAN+rVV10": 1.49, "HSE06-D3(BJ)": 1.47, "optB88-vdW": 1.46, "rev-vdW-DF2": 1.42}, "agreement": "The slab's 4 methods with dispersion span 0.07 eV, or 5% of r²SCAN+rVV10's value."}, {"quantity": "energy of the highest saddle, from the reactants apart", "eV": {"r²SCAN+rVV10": 0.65, "HSE06-D3(BJ)": 0.54, "optB88-vdW": 0.6, "rev-vdW-DF2": 0.76}, "agreement": "The slab's 4 methods with dispersion agree on the sign, and span 0.22 eV, or 34% of r²SCAN+rVV10's value."}, {"quantity": "reaction energy with all the products on the surface, from the reactants apart", "eV": {"r²SCAN+rVV10": -0.78, "HSE06-D3(BJ)": -0.82, "optB88-vdW": -0.68, "rev-vdW-DF2": -0.53}, "agreement": "The slab's 4 methods with dispersion agree on the sign, and span 0.29 eV, or 37% of r²SCAN+rVV10's value."}], "states": [{"state": "the saddle", "is": "a saddle", "energy_eV": 0.65, "lengths_Å": {"H129–O99": 1.3, "C124–Cu83": 1.94, "C124–H129": 1.34, "O99–Cu83": 2.89}, "angles_deg": {"C124–H129–O99": 168, "Cu83–O99–H129": 35, "H129–C124–Cu83": 71, "O99–Cu83–C124": 62}, "imaginary_wavenumber_per_cm": 921, "bonded_neighbours_Å": {"Cu83": "O76 1.85, C124 1.94, Cu89 2.69, Cu96 2.80", "O99": "H115 0.97, Cu91 1.81", "C124": "H129 1.34, C125 1.44, C123 1.45, Cu83 1.94, Ru121 2.32", "H129": "C124 1.34"}, "bader_charges_e": {"Cu83": 0.56, "O99": -1.19, "C124": -0.44, "H129": 0.44, "sum over the atoms from the gas": 0.05}, "gap_eV": {"r²SCAN+rVV10": 1.15, "HSE06-D3(BJ)": 2.39}, "dipole_e_Å": -0.21}, {"state": "the settled product", "bonded_neighbours_Å": {"Cu83": "O76 1.88, C124 1.98, Cu91 2.41, Cu67 2.59, Cu59 2.72, Cu64 2.81, Cu96 2.83", "O99": "H129 0.96, H115 0.97", "C124": "C125 1.45, C123 1.46, Cu91 1.92, Cu83 1.98, Ru121 2.33", "H129": "O99 0.96"}, "bader_charges_e": {"Cu83": 0.48, "O99": -1.2, "C124": -0.41, "H129": 0.58}, "gap_eV": {"r²SCAN+rVV10": 1.17, "HSE06-D3(BJ)": 2.4}, "dipole_e_Å": -0.21}]}, {"sort": "exchange of its Et with the face's O–H", "equation": "O–H* + RuCpEt(CO)₂ → O–Ru(C₅H₅)(CO)₂* + C₂H₆", "reacting_bonds": {"where_the_path's_search_began": "at an OH bonded to two Cu, with that group's own hydrogen", "bonds_to_form": ["H118–C133", "Ru121–O102"], "bonds_to_break": ["O102–H118", "Ru121–C133"]}, "outcome": "One saddle was found on the path.", "values": [{"quantity": "barrier, from the bound molecule to the highest saddle", "eV": {"r²SCAN+rVV10": 1.75, "HSE06-D3(BJ)": 2.11, "optB88-vdW": 1.64, "rev-vdW-DF2": 1.69}, "agreement": "The slab's 4 methods with dispersion span 0.47 eV, or 27% of r²SCAN+rVV10's value."}, {"quantity": "energy of the highest saddle, from the reactants apart", "eV": {"r²SCAN+rVV10": 0.91, "HSE06-D3(BJ)": 1.18, "optB88-vdW": 0.78, "rev-vdW-DF2": 1.04}, "agreement": "The slab's 4 methods with dispersion agree on the sign, and span 0.40 eV, or 44% of r²SCAN+rVV10's value."}, {"quantity": "reaction energy with all the products on the surface, from the reactants apart", "eV": {"r²SCAN+rVV10": -0.83, "HSE06-D3(BJ)": -0.68, "optB88-vdW": -0.82, "rev-vdW-DF2": -0.52}, "agreement": "The slab's 4 methods with dispersion agree on the sign, and span 0.31 eV, or 37% of r²SCAN+rVV10's value."}, {"quantity": "reaction energy with the by-product in the gas, from the reactants apart", "eV": {"r²SCAN+rVV10": -0.68, "HSE06-D3(BJ)": -0.59, "optB88-vdW": -0.7, "rev-vdW-DF2": -0.48}, "agreement": "The slab's 4 methods with dispersion agree on the sign, and span 0.22 eV, or 32% of r²SCAN+rVV10's value."}, {"quantity": "desorption energy of the by-product, which includes the surface's relaxation afterwards, with no barrier searched for", "eV": {"r²SCAN+rVV10": 0.15, "HSE06-D3(BJ)": 0.09, "optB88-vdW": 0.12, "rev-vdW-DF2": 0.04}, "agreement": "The slab's 4 methods with dispersion agree on the sign, and span 0.11 eV, or 73% of r²SCAN+rVV10's value."}], "notes": ["Where two minima follow each other on the path, the saddle between them wasn't located. They can differ in conformation or in bonding."], "states": [{"state": "the saddle", "is": "a saddle", "energy_eV": 0.91, "lengths_Å": {"H118–C133": 1.17, "Ru121–O102": 3.14, "O102–H118": 1.79, "Ru121–C133": 2.58}, "angles_deg": {"O102–H118–C133": 140, "Ru121–C133–H118": 48, "H118–O102–Ru121": 36, "C133–Ru121–O102": 57}, "imaginary_wavenumber_per_cm": 48, "bonded_neighbours_Å": {"O102": "Cu86 1.77, Cu94 1.77", "H118": "C133 1.17, Ru121 1.99", "Ru121": "C141 1.86, C139 1.89, C124 2.21, C123 2.22, C125 2.26, C122 2.28, C126 2.30, H118 1.99", "C133": "H137 1.09, H138 1.09, H118 1.17, C132 1.52"}, "bader_charges_e": {"H118": 0.11, "Ru121": 0.9, "C133": -0.08}, "gap_eV": {"r²SCAN+rVV10": 0.18, "HSE06-D3(BJ)": 0.95}, "dipole_e_Å": 0.68}, {"state": "the path's end", "is": "a minimum", "energy_eV": -0.83, "lengths_Å": {"H118–C133": 1.09, "Ru121–O102": 2.11, "O102–H118": 4.55, "Ru121–C133": 4.68}, "bonded_neighbours_Å": {"O102": "Cu86 1.81, Cu94 1.82, Ru121 2.11", "H118": "C133 1.09", "Ru121": "C141 1.86, C139 1.86, C124 2.22, C123 2.22, C125 2.29, C122 2.30, C126 2.33, O102 2.11", "C133": "H137 1.09, H138 1.09, H118 1.09, C132 1.52"}, "bader_charges_e": {"O102": -1.07, "H118": -0.03, "Ru121": 1.02, "C133": 0.06}, "gap_eV": {"HSE06-D3(BJ)": 2.32}, "dipole_e_Å": 0.47}, {"state": "the surface after the step", "is": "a minimum", "lengths_Å": {"Ru121–O102": 2.07}, "bonded_neighbours_Å": {"O102": "Cu86 1.80, Cu94 1.81, Ru121 2.07", "Ru121": "C139 1.85, C141 1.86, C123 2.23, C124 2.24, C122 2.29, C125 2.31, C126 2.34, O102 2.07"}, "bader_charges_e": {"O102": -1.07, "Ru121": 1.04}, "gap_eV": {"HSE06-D3(BJ)": 2.32}, "band_edges_from_the_vacuum_eV": {"r²SCAN+rVV10": {"highest_filled": -3.54, "lowest_empty": -2.44}, "HSE06-D3(BJ)": {"highest_filled": -4.21, "lowest_empty": -1.89}}, "dipole_e_Å": 0.5}]}, {"sort": "loss of its CO to the gas", "equation": "RuCpEt(CO)₂ → Ru(C₅H₅)Et(CO)* + CO", "reacting_bonds": {"where_the_path's_search_began": "at an OH bonded to two Cu", "bonds_to_form": ["Ru121–O97"], "bonds_to_break": ["Ru121–C141"]}, "outcome": "One saddle was found on the path.", "doubts": ["Some of these results are doubtful; see the notes after them."], "values": [{"quantity": "barrier, from the bound molecule to the highest saddle", "eV": {"r²SCAN+rVV10": 1.8, "HSE06-D3(BJ)": 1.85, "optB88-vdW": 1.73, "rev-vdW-DF2": 1.82}, "agreement": "The slab's 4 methods with dispersion span 0.12 eV, or 7% of r²SCAN+rVV10's value."}, {"quantity": "energy of the highest saddle, from the reactants apart", "eV": {"r²SCAN+rVV10": 0.96, "HSE06-D3(BJ)": 0.93, "optB88-vdW": 0.87, "rev-vdW-DF2": 1.17}, "agreement": "The slab's 4 methods with dispersion agree on the sign, and span 0.30 eV, or 31% of r²SCAN+rVV10's value."}, {"quantity": "reaction energy with all the products on the surface, from the reactants apart", "eV": {"r²SCAN+rVV10": 0.37, "HSE06-D3(BJ)": 0.32, "optB88-vdW": 0.42, "rev-vdW-DF2": 0.74}, "agreement": "The slab's 4 methods with dispersion agree on the sign, and span 0.42 eV, or 114% of r²SCAN+rVV10's value."}, {"quantity": "reaction energy with the by-product in the gas, from the reactants apart", "eV": {"r²SCAN+rVV10": 0.82, "HSE06-D3(BJ)": 0.68, "optB88-vdW": 0.85, "rev-vdW-DF2": 1.11}, "agreement": "The slab's 4 methods with dispersion agree on the sign, and span 0.43 eV, or 52% of r²SCAN+rVV10's value."}, {"quantity": "desorption energy of the by-product, which includes the surface's relaxation afterwards, with no barrier searched for", "eV": {"r²SCAN+rVV10": 0.45, "HSE06-D3(BJ)": 0.36, "optB88-vdW": 0.44, "rev-vdW-DF2": 0.37}, "agreement": "The slab's 4 methods with dispersion agree on the sign, and span 0.09 eV, or 20% of r²SCAN+rVV10's value."}], "states": [{"state": "the saddle", "is": "a saddle", "energy_eV": 0.96, "lengths_Å": {"Ru121–O97": 2.64, "Ru121–C141": 2.48}, "angles_deg": {"C141–Ru121–O97": 64}, "imaginary_wavenumber_per_cm": 132, "bonded_neighbours_Å": {"O97": "H113 0.98, Cu81 1.85, Cu89 1.85", "Ru121": "8 C at 1.83 to 2.48", "C141": "O142 1.14, Ru121 2.48"}, "bader_charges_e": {"O97": -1.17, "Ru121": 0.81, "C141": 1.03}, "gap_eV": {"r²SCAN+rVV10": 1.16, "HSE06-D3(BJ)": 2.4}, "dipole_e_Å": 0.15}, {"state": "the path's end", "is": "a minimum", "energy_eV": 0.37, "lengths_Å": {"Ru121–O97": 2.21, "Ru121–C141": 3.83}, "bonded_neighbours_Å": {"O97": "H113 0.98, Cu81 1.86, Cu89 1.89, Ru121 2.21", "Ru121": "C139 1.81, C126 2.15, C133 2.15, C122 2.17, C125 2.28, C123 2.35, C124 2.37, O97 2.21", "C141": "O142 1.13"}, "bader_charges_e": {"O97": -1.18, "Ru121": 0.83, "C141": 1.07}, "gap_eV": {"r²SCAN+rVV10": 1.16, "HSE06-D3(BJ)": 2.39}, "dipole_e_Å": -0.04}, {"state": "the surface after the step", "is": "a minimum", "lengths_Å": {"Ru121–O97": 2.22}, "bonded_neighbours_Å": {"O97": "H113 0.97, Cu81 1.87, Cu89 1.90, Ru121 2.22", "Ru121": "C139 1.81, C126 2.14, C133 2.15, C122 2.17, C125 2.27, C123 2.35, C124 2.36, O97 2.22"}, "bader_charges_e": {"O97": -1.16, "Ru121": 0.82}, "gap_eV": {"r²SCAN+rVV10": 1.14, "HSE06-D3(BJ)": 2.38}, "band_edges_from_the_vacuum_eV": {"r²SCAN+rVV10": {"highest_filled": -4.14, "lowest_empty": -3.0}, "HSE06-D3(BJ)": {"highest_filled": -4.92, "lowest_empty": -2.55}}, "dipole_e_Å": 0.03}], "notes_on_the_results": {"doubts": ["Another proposed path, which might be lower, came to nothing in DFT. The path has a hump, at which no saddle was found."]}}], "rates": {"about": "Rates are by transition-state theory, from each named method's energies on r²SCAN+rVV10's structures, with a value for each temperature. The spread is the range of the methods' logarithms. rev-vdW-DF2 and optB88-vdW are close kin, so their agreement shows little. Gases are ideal, with their translation, rigid rotation, symmetry number and spin. Calculated vibrations are r²SCAN+rVV10's harmonic ones, of the whole molecule and of the surface's light atoms that it engages. A small imaginary one counts as real, and any under 50 cm⁻¹ is raised to that. Estimated vibrations come from a rule of ours, which turns a gas's rigid motions into soft vibrations and is fitted to calculated ones, so their prefactors are only typical ones. On 919 calculated states, most of them outside that fit, it misses the free energy's thermal part by 12% on average (about 13-fold in a rate at 280 °C), and by far more with bulky ligands, so it's shifted to match a like calculated state where there is one. Every site is taken to cover 0.2 nm², to match the calculated one, to ignore its neighbours and to trap each molecule that strikes it while it's empty. Desorption follows from that by detailed balance. “At once” marks a constant over kT/h, about 10¹³ s⁻¹, where this theory fails and no spread is given. A reaction's rate is how fast an unreacted site is converted for good, if that were its only reaction. A product can fall back until its by-product leaves, or until a further step uses it up, which is assumed to take a second. Only the time that a site spends unreacted is counted, so a rate can exceed that step's. The rate includes the wait for a molecule, so it can't exceed the collisions, and methods that all reach that limit may still differ on the barrier. Tunnelling, other conformers and a weakly bound molecule's free gliding are left out, so the spread isn't the whole error. These are single steps on an ideal face, and not rates of growth.", "celsius": [150, 250, 350, 450], "gas_pressure_Pa": 10, "log10_collisions_with_a_site_per_second": [4.2, 4.2, 4.1, 4.1], "the_whole_molecule": {"vibrations": "calculated", "entropy_of_adsorption_J_per_mol_K_at_250_C_and_1_bar": -187, "desorption": {"log10_prefactor_per_second_at_250_C": 17.7, "log10_rate_constant_per_second": {"r²SCAN+rVV10": [9.1, 10.7, 11.8, 12.6], "rev-vdW-DF2": [11.2, 12.5, "at once", "at once"], "optB88-vdW": [8.8, 10.5, 11.7, 12.5], "HSE06-D3(BJ)": [8.0, 9.9, 11.1, 12.0], "spread": [3.2, 2.6, null, null]}}, "log10_share_of_sites_taken_if_it_did_not_react": {"r²SCAN+rVV10": [-4.9, -6.6, -7.7, -8.5], "rev-vdW-DF2": [-7.0, -8.3, -9.2, -9.8], "optB88-vdW": [-4.6, -6.4, -7.5, -8.4], "HSE06-D3(BJ)": [-3.8, -5.7, -7.0, -7.9], "spread": [3.2, 2.6, 2.2, 1.9]}}, "reactions": [{"equation": "O–H* + RuCpEt(CO)₂ → O–RuEt(CO)₂* + CpH", "vibrations": "calculated", "over_its_transition_state_from_the_bound_molecule": {"log10_prefactor_per_second_at_250_C": 12.0, "log10_rate_constant_per_second": {"r²SCAN+rVV10": [-1.9, 0.7, 2.5, 3.9], "rev-vdW-DF2": [-3.6, -0.6, 2.8], "optB88-vdW": [-3.1, -0.2, 1.7, 3.2], "HSE06-D3(BJ)": [-3.2, -0.7, 1.0]}}, "log10_reverse_rate_constant_per_second": {"r²SCAN+rVV10": [11.1, 11.3, 11.5, 11.6], "rev-vdW-DF2": [11.1, 11.4, 11.5, 11.6], "optB88-vdW": [10.5, 10.9, 11.1, 11.3], "HSE06-D3(BJ)": [11.3, 11.5, 11.6, 11.7], "spread": [0.8, 0.6, 0.5, 0.4]}, "desorption_of_its_by_product": {"log10_rate_constant_per_second": {"r²SCAN+rVV10": [12.7, "at once", "at once", "at once"], "rev-vdW-DF2": ["at once", "at once", "at once", "at once"], "optB88-vdW": ["at once", "at once", "at once", "at once"], "HSE06-D3(BJ)": ["at once", "at once", "at once", "at once"]}}, "log10_chance_that_a_colliding_molecule_reacts_before_it_leaves": {"r²SCAN+rVV10": [-11.0, -10.0, -9.3, -8.8], "rev-vdW-DF2": [-14.9, -13.1, -11.9, -11.0], "optB88-vdW": [-11.9, -10.7, -9.9, -9.3], "HSE06-D3(BJ)": [-14.8, -13.1, -11.9, -11.0], "spread": [3.9, 3.1, 2.6, 2.2]}, "log10_rate_per_site_per_second_if_it_were_the_only_reaction": {"r²SCAN+rVV10": [-5.8, -5.2, -4.7], "rev-vdW-DF2": [-10.7, -9.0, -7.8, -6.9], "optB88-vdW": [-7.7, -6.6, -5.8, -5.2], "HSE06-D3(BJ)": [-10.6, -8.9, -7.7, -6.9]}}, {"equation": "RuCpEt(CO)₂ → Ru(C₅H₅)(CO)₂* + Et*", "note": "By r²SCAN+rVV10 at 150 °C its product mostly falls back, so its rate rests on the assumed further step, and would be higher if that is quicker.", "vibrations": "calculated and estimated", "over_its_transition_state_from_the_bound_molecule": {"log10_prefactor_per_second_at_250_C": 12.0, "log10_rate_constant_per_second": {"rev-vdW-DF2": [0.0, 1.9, 3.3], "optB88-vdW": [-2.5, 0.3, 2.1, 3.5], "HSE06-D3(BJ)": [-9.2, -5.2, -2.4, -0.4]}}, "log10_rate_per_site_per_second_if_it_were_the_only_reaction": {"r²SCAN+rVV10": [-17.7, -17.2, -16.8, -16.5], "rev-vdW-DF2": [-21.9, -20.5, -19.6, -19.0], "optB88-vdW": [-19.3, -18.4, -17.8, -17.4], "HSE06-D3(BJ)": [-24.0, -22.3, -21.1, -20.2], "spread": [6.3, 5.1, 4.3, 3.7]}}, {"equation": "RuCpEt(CO)₂ → C₉H₉O₂Ru* + H*, by C–H scission", "note": "By r²SCAN+rVV10 at 350 °C its product mostly falls back, so its rate rests on the assumed further step, and would be higher if that is quicker.", "vibrations": "calculated and estimated", "over_its_transition_state_from_the_bound_molecule": {"log10_prefactor_per_second_at_250_C": 12.9, "log10_rate_constant_per_second": {"r²SCAN+rVV10": [-3.1, -0.1, 2.0, 3.5], "rev-vdW-DF2": [-2.3, 0.6, 2.6, 4.0], "optB88-vdW": [-2.7, 0.2, 2.3, 3.7], "HSE06-D3(BJ)": [0.1, 2.2, 3.6]}}, "log10_rate_per_site_per_second_if_it_were_the_only_reaction": {"rev-vdW-DF2": [-9.3, -8.5, -9.3, -9.9], "optB88-vdW": [-7.1, -8.1, -8.9], "HSE06-D3(BJ)": [-6.7, -5.9, -7.0, -7.9]}}, {"equation": "O–H* + RuCpEt(CO)₂ → O–Ru(C₅H₅)(CO)₂* + C₂H₆", "vibrations": "calculated and estimated", "over_its_transition_state_from_the_bound_molecule": {"log10_prefactor_per_second_at_250_C": 12.0, "log10_rate_constant_per_second": {"r²SCAN+rVV10": [-7.8, -4.0, 0.4], "rev-vdW-DF2": [-7.1, -3.4, -1.0, 0.8], "optB88-vdW": [-6.5, -0.6, 1.2], "HSE06-D3(BJ)": [-12.1, -7.5, -4.4, -2.1]}}, "log10_rate_per_site_per_second_if_it_were_the_only_reaction": {"r²SCAN+rVV10": [-12.6, -10.6, -9.2, -8.1], "rev-vdW-DF2": [-14.1, -11.8, -10.2, -9.0], "optB88-vdW": [-11.1, -9.3, -8.1, -7.2], "HSE06-D3(BJ)": [-15.9, -13.2, -11.4, -10.0], "spread": [4.8, 3.9, 3.3, 2.8]}}, {"equation": "RuCpEt(CO)₂ → Ru(C₅H₅)Et(CO)* + CO", "vibrations": "calculated and estimated", "over_its_transition_state_from_the_bound_molecule": {"log10_prefactor_per_second_at_250_C": 12.0, "log10_rate_constant_per_second": {"r²SCAN+rVV10": [-8.4, -4.5, -1.8, 0.1], "rev-vdW-DF2": [-8.7, -4.7, -2.0, -0.1], "optB88-vdW": [-7.5, -3.8, -1.3, 0.6], "HSE06-D3(BJ)": [-9.0, -5.0, -2.3, -0.3], "spread": [1.5, 1.2, 1.0, 0.9]}}, "log10_rate_per_site_per_second_if_it_were_the_only_reaction": {"r²SCAN+rVV10": [-13.2, -11.1, -9.6, -8.5], "rev-vdW-DF2": [-15.7, -13.1, -11.2, -9.9], "optB88-vdW": [-12.1, -10.2, -8.8, -7.8], "HSE06-D3(BJ)": [-12.8, -10.7, -9.3]}}]}, "notes_on_the_results": {"doubts": ["D3's coefficients for Ru switch near these structures, by a step of about 0.12 eV for each such atom, so HSE06-D3(BJ)'s values are less sure."]}, "run_times": ["placing of the adsorbate's starts, by geometry alone: 7 s on 4 vCPUs (Intel Xeon).", "relaxations with a learned potential, and not DFT, 2 runs (142 atoms): 2 to 35 s each on one shared H100.", "anneals by molecular dynamics, and relaxations with a learned potential, and not DFT, 7 runs (131 to 142 atoms): 40 to 82 s each on one shared H100.", "search for poses with the learned potential PET-MAD-S 1.6.0 and D3 (142 atoms): 1,445 s on 16 vCPUs (AMD EPYC).", "r²SCAN+rVV10 relaxation, with the learned potential PET-MAD choosing the steps, 26 runs (120 to 142 atoms): 48 to 535 s each on 16 vCPUs (AMD EPYC, Intel Xeon).", "r²SCAN+rVV10 single point, with a search for lower electronic states, 44 runs (120 to 142 atoms): 110 to 1,597 s each on 16 vCPUs (AMD EPYC, Intel Xeon).", "r²SCAN+rVV10 relaxation of a molecule in the DFT code, with the learned potential PET-MAD choosing the steps, 5 runs (2 to 22 atoms): 19 to 75 s each on 8 vCPUs (AMD EPYC, Intel Xeon).", "r²SCAN+rVV10 single point of a molecule in the DFT code, with a search for lower electronic states, 5 runs (2 to 22 atoms): 23 to 130 s each on 8 vCPUs (AMD EPYC, Intel Xeon).", "search for the step's paths with the learned potential PET-MAD and D3(BJ), 5 runs (142 atoms): 3,063 to 10,850 s each on 32 vCPUs (AMD EPYC, Intel Xeon).", "first guesses at the step's saddles with the learned potential PET-MAD and D3(BJ), 5 runs (142 atoms): 306 to 418 s each on 16 vCPUs (AMD EPYC, Intel Xeon).", "searches for saddles and their ends with a learned potential, and not DFT, 15 runs (142 atoms): 15 to 534 s each on one shared H100.", "turning groups about their bonds, with no energies, 5 runs: 3 to 4 s each on 4 vCPUs (AMD EPYC, Intel Xeon).", "checks of the proposed structures with the learned potential PET-MAD and D3(BJ), 5 runs (142 atoms): 203 to 2,545 s each on 8 vCPUs (AMD EPYC).", "r²SCAN+rVV10 search for saddles and their ends in the DFT code, with the learned potential PET-MAD choosing the steps, 5 runs (142 atoms): 1,141 to 7,383 s each on 32 vCPUs (AMD EPYC, Intel Xeon).", "rev-vdW-DF2 single point of a molecule in the DFT code, with a search for lower electronic states, 5 runs (2 to 22 atoms): 20 to 69 s each on 8 vCPUs (AMD EPYC, Intel Xeon).", "optB88-vdW single point of a molecule in the DFT code, with a search for lower electronic states, 5 runs (2 to 22 atoms): 20 to 156 s each on 8 vCPUs (AMD EPYC, Intel Xeon).", "HSE06-D3(BJ) single point of a molecule in the DFT code, with a search for lower electronic states (22 atoms): 9 s on one H200.", "rev-vdW-DF2 single point, with a search for lower electronic states, 4 runs (120 to 142 atoms): 61 to 81 s each on 16 vCPUs (AMD EPYC).", "optB88-vdW single point, with a search for lower electronic states, 4 runs (120 to 142 atoms): 51 to 269 s each on 16 vCPUs (AMD EPYC, Intel Xeon).", "HSE06-D3(BJ) single point, with a search for lower electronic states (120 atoms): 22 s on one H200.", "rev-vdW-DF2 single points on 4 structures in the DFT code, with a search for lower electronic states, 4 runs (142 atoms): 351 to 578 s each on 16 vCPUs (AMD EPYC).", "optB88-vdW single points on 4 structures in the DFT code, with a search for lower electronic states, 4 runs (142 atoms): 301 to 1,306 s each on 16 vCPUs (AMD EPYC, Intel Xeon).", "HSE06-D3(BJ) single points on 4 structures in the DFT code, with a search for lower electronic states, 4 runs (142 atoms): 3,257 to 8,366 s each on 16 vCPUs (AMD EPYC, Intel Xeon).", "r²SCAN+rVV10 search for saddles and their ends in the DFT code, with the learned potential PET-MAD choosing the steps, 3 runs (142 atoms): 2,645 to 7,048 s each on 16 vCPUs (AMD EPYC, Intel Xeon).", "HSE06-D3(BJ) single point of a molecule in the DFT code, with a search for lower electronic states, 4 runs (2 to 11 atoms): 23 to 57 s each on 8 vCPUs (AMD EPYC, Intel Xeon).", "HSE06-D3(BJ) single point, with a search for lower electronic states, 3 runs (131 to 142 atoms): 999 to 2,567 s each on 16 vCPUs (AMD EPYC, Intel Xeon).", "rev-vdW-DF2 single points on 3 structures in the DFT code, with a search for lower electronic states (142 atoms): 251 s on 16 vCPUs (AMD EPYC).", "optB88-vdW single points on 3 structures in the DFT code, with a search for lower electronic states (142 atoms): 215 s on 16 vCPUs (AMD EPYC).", "HSE06-D3(BJ) single points on 3 structures in the DFT code, with a search for lower electronic states (142 atoms): 2,584 s on 16 vCPUs (AMD EPYC).", "rev-vdW-DF2 single points on 5 structures in the DFT code, with a search for lower electronic states (142 atoms): 492 s on 16 vCPUs (AMD EPYC).", "optB88-vdW single points on 5 structures in the DFT code, with a search for lower electronic states (142 atoms): 1,896 s on 16 vCPUs (Intel Xeon).", "HSE06-D3(BJ) single points on 5 structures in the DFT code, with a search for lower electronic states (142 atoms): 4,370 s on 16 vCPUs (AMD EPYC).", "r²SCAN+rVV10 force constants by finite differences in the DFT code, 20 runs (120 to 142 atoms): 141 to 2,506 s each on 16 vCPUs (AMD EPYC, Intel Xeon).", "r²SCAN+rVV10 force constants by finite differences in the DFT code, 2 runs (11 to 22 atoms): 307 to 1,392 s each on 8 vCPUs (Intel Xeon)."]}